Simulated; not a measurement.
{"step": "SiHCH3* → CH3* + SiH*", "face": "MnP-type RhSi(011)", "about": "Part of a network of reactions for the thermal atomic layer deposition of RhSi on itself. The slab was cut from the crystal at rev-vdW-DF2's lattice (a = 5.570, b = 3.107, c = 6.393 Å), and is 7.0 Å thick, with its lowest 50% of atoms held and Si outermost. In rev-vdW-DF2 it had the lowest surface energy of 38 endings of 9 low-index faces that aren't polar, each in its smallest cell, at chemical potentials midway between those of the film's equilibria with its two neighbouring solids. In rev-vdW-DF2's tests of this slab with Cl, CO and an adatom, a finer k-mesh than the energies' moved an energy of adsorption by up to 0.02 eV (1.2%), and more held layers by 0.05 eV (3.8%), where the percentages are of those energies' mean size. The film is taken to be this form of the crystal, though it may grow in another, or be amorphous.", "method": "Plane-wave PAW DFT in our DFT code. rev-vdW-DF2 made the structures and vibrations, from starts that learned potentials proposed, and r²SCAN+rVV10, optB88-vdW and RPBE are single points on those structures. optB88-vdW is close kin to rev-vdW-DF2, so their agreement shows little, and RPBE has no dispersion, so it binds large fragments too weakly. A star marks what is adsorbed. Each fragment is alone in its cell on a clean face, where a film that grows is crowded and rough. Energies are electronic, with no zero-point energy unless they say so. The slab is Rh48Si48, with its lowest 48 atoms held, in a cell of 1.58 nm² by 25 Å, with a dipole correction. Its k-mesh is 2×2 shifted for structures and 2×2 shifted for energies, which are extrapolated from a Gaussian smearing of 0.2 eV. Each energy had a search for lower electronic states. rev-vdW-DF2's also tested for a magnet, and the other methods have spin only where it found one. Wavenumbers are with the slab held still, so by the reduced mass the stretch of a bond to one of its atoms is too low, by up to about half where that atom is much the lighter. Reactants and products are each at their lowest found, and apart, from runs that aren't among those timed here. Atoms count as bonded within 1.22 times the sum of their covalent radii plus 0.1 Å, and hollows of different stacking aren't told apart.", "search": "The learned potential PET-MAD began 18 scans and 40 guesses with the bonds half made, and refined the lowest, which it also tried at 24 other places. Another learned potential climbed from 32 copies of the lowest tops. DFT tried 3 of the lowest paths, and a lower one may exist. Moves between sites and conformers are taken to be faster than the step. One calculator jumped between all these structures, which is the likely cause of any warning on its trajectory's energy.", "known_errors": ["Against 15 barriers of small molecules on Ru, Rh, Ir and NiAl, derived from measurements (three are those of functionals that match molecular beams, one of them RPBE), the mean absolute error was 0.41 eV (46% of the mean size) in rev-vdW-DF2, 0.50 (55%) in r²SCAN+rVV10, 0.35 (39%) in optB88-vdW and 0.16 (18%) in RPBE. On average rev-vdW-DF2 put the 7 from the gas 0.56 eV (77%) too low, the 5 splittings on the surface 0.29 eV (31%) too low and the 3 recombinations 0.28 eV (22%) too high. In rev-vdW-DF2, 29 differences between them of over 0.2 eV (0.87 on average) were 58% off, and 86% had the right sign. So rev-vdW-DF2 missed our pass mark (0.2 eV and 25%, with differences under 50% off and 85% right in sign). RPBE met it. Trends between faces are barely tested. No measured case had a halogen, a precursor or a large ligand, or was on Mo or a silicide.", "A random 162 steps were searched again on PET-MAD alone, about three times as hard and from another seed. In rev-vdW-DF2 its top was over 0.1 eV lower (about 14% of a typical barrier) in 24, and that much higher in 11. Only 10 of the lower ones were converged saddles that lead to the products, and those were at most 0.5 eV lower.", "As a test of the program alone, VASP made r²SCAN+rVV10 single points on the same structures for 1099 steps of smaller fragments without spin. Its barriers differed from our DFT code's by a mean 0.004 eV (0.6% of their mean size), and by at most 0.03."], "outcome": "The top is a saddle that was converged on DFT's forces, with a negative curvature along its mode. DFT relaxations from its two sides gave the structures before and after it. Those could stop at 0.05 eV/Å, so either may be a shelf and no true minimum.", "top_above_the_reactants_eV": {"rev-vdW-DF2": 0.89, "r²SCAN+rVV10": 0.91, "optB88-vdW": 0.94, "RPBE": 0.91, "range": "0.05 eV, 5% of their mean size (0.05 eV without RPBE)"}, "reaction_energy_eV": {"rev-vdW-DF2": 0.04, "r²SCAN+rVV10": 0.02, "optB88-vdW": 0.04, "RPBE": -0.12, "range": "0.16 eV, of values near zero (0.02 eV without RPBE)", "signs": "differ, but only by RPBE's"}, "rates": {"about": "By transition-state theory, at kT/h over the highest in free energy of the top and the two sides, with no tunnelling, diffusion or count of equivalent paths. Where two fragments meet, a constant is per site, and is to be multiplied by both coverages. The adsorbate's atoms vibrate harmonically on a rigid slab, with imaginary modes and those under 50 cm⁻¹ raised to that, which understates the entropy of what is loosely bound.", "°C": [200, 300, 400], "forward": {"rev-vdW-DF2_zero_point_change_to_the_top_eV": -0.04, "rev-vdW-DF2_prefactor_over_the_top_at_300_°C_per_s": "2.4e+12", "log10_rate_constant_per_s": {"rev-vdW-DF2": [3.3, 4.9, 6.1], "r²SCAN+rVV10": [3.1, 4.7, 5.9], "optB88-vdW": [2.8, 4.5, 5.7], "RPBE": [3.1, 4.7, 5.9], "range": [0.5, 0.4, 0.4], "range_without_RPBE": [0.5, 0.4, 0.4]}}, "backward": {"rev-vdW-DF2_zero_point_change_to_the_top_eV": -0.01, "rev-vdW-DF2_prefactor_over_the_top_at_300_°C_per_s": "1.7e+12", "log10_rate_constant_per_s": {"rev-vdW-DF2": [3.3, 4.8, 5.9], "r²SCAN+rVV10": [2.8, 4.4, 5.6], "optB88-vdW": [2.8, 4.5, 5.6], "RPBE": [1.4, 3.3, 4.6], "range": [1.9, 1.5, 1.3], "range_without_RPBE": [0.5, 0.4, 0.3]}}}, "in_rev-vdW-DF2": {"apart": {"SiHCH3*": "Si to 2 Rh", "CH3*": "C to 1 Si", "SiH*": "Si to 4 Rh and 2 Si"}, "along_the_path": {"before": {"eV_against_the_top_on_the_structures_mesh": -0.86, "parting_C1–Si5_Å": 1.88, "bonded": "Si to 2 Rh"}, "top": {"eV_against_the_top_on_the_structures_mesh": 0.0, "parting_C1–Si5_Å": 2.21, "bonded": "C to 1 Si; Si to 2 Rh and 1 Si"}, "after": {"eV_against_the_top_on_the_structures_mesh": -0.91, "parting_C1–Si5_Å": 4.19, "bonded": "C to 1 Si; Si to 3 Rh and 2 Si"}}, "at_the_top": {"bonds_to_the_slab_Å": {"C1–Si(s)": [2.14], "Si5–Rh(s)": [2.31, 2.34], "Si5–Si(s)": [2.68]}, "own_bonds_Å": {"C1–H2": 1.1, "C1–H3": 1.11, "C1–H4": 1.1, "C1–Si5": 2.21, "Si5–H6": 1.5}, "bader_charge_e": 0.27, "bader_charges_e": {"C1": -0.77, "H2": 0.08, "H3": 0.06, "H4": 0.05, "Si5": 1.48, "H6": -0.62}, "work_function_eV": {"clean": 4.84, "with_it": 4.46}, "d_band_centre_of_the_bonded_atoms_when_clean_eV": -2.07, "largest_move_of_a_slab_atom_Å": 0.21, "wavenumbers_cm-1": "212i 121 140 161 241 313 389 494 551 685 769 1195 1358 1375 2076 2891 2936 3029", "structure_Å": "C1 0.00 0.00 2.19; H2 -0.11 -1.10 2.17; H3 -0.99 0.30 2.59; H4 0.80 0.24 2.90; Si5 -0.14 1.98 1.21; H6 0.42 2.56 2.47; Si(s) 0.67 -0.36 0.18; Rh(s) 0.97 1.89 -0.82; Rh(s) -1.65 2.86 -0.35"}}, "run_times": ["a search for a fragment's poses with the learned potential PET-MAD (102 atoms): 222 s on 16 vCPUs (AMD EPYC).", "a search for a step's saddles with the learned potential PET-MAD (102 atoms): 1,663 s on 16 vCPUs (AMD EPYC).", "rev-vdW-DF2 search for a saddle and its ends in our DFT code, with the learned potential PET-MAD choosing the steps, 2 runs (102 atoms): 799 to 3,680 s each on 16 vCPUs (Intel Xeon).", "rev-vdW-DF2 relaxation of a slab in our DFT code (96 atoms): 34 s on 16 vCPUs (AMD EPYC).", "rev-vdW-DF2 single point on a slab in our DFT code, with a search for lower electronic states, 3 runs (96 to 102 atoms): 30 to 719 s each on 16 vCPUs (AMD EPYC, Intel Xeon).", "r²SCAN+rVV10 single point on a slab in our DFT code, with a search for lower electronic states, 2 runs (96 to 102 atoms): 138 to 440 s each on 16 vCPUs (AMD EPYC, Intel Xeon).", "optB88-vdW single point on a slab in our DFT code, with a search for lower electronic states, 2 runs (96 to 102 atoms): 26 to 176 s each on 16 vCPUs (AMD EPYC, Intel Xeon).", "RPBE single point on a slab in our DFT code, with a search for lower electronic states, 2 runs (96 to 102 atoms): 19 to 26 s each on 16 vCPUs (AMD EPYC).", "searches for saddles and their ends with a learned potential, and not DFT (102 atoms): 28 s on one shared H100.", "rev-vdW-DF2 force constants of an adsorbate by finite differences in our DFT code (102 atoms): 706 s on 16 vCPUs (AMD EPYC)."]}